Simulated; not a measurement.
{"formula": "Na3ReCl7", "space_group": "Cm", "property": "refractive index and optical absorption", "method": {"name": "r²SCAN+rVV10 by independent particles, moved to HSE06's gap, without excitons, local fields, phonons or spin–orbit coupling", "program": "dft", "known_error": "We have no test on magnets, and in our tests on 54 other crystals with direct gaps over 1.2 eV, it missed the refractive index measured below the gap by 3% on average."}, "notes": ["In a magnet one shift for all transitions is crude, and those within an ion's own shell, which colour many such crystals, are missing. If p, d or f levels of Re form a band edge, spin–orbit coupling mixes them, which can brighten a weak or forbidden transition, though not one that parity forbids.", "Spin–orbit coupling, which is left out, may change the gap and this spectrum.", "The onsets share the error of HSE06's gap. In our one test on a magnet of a 4d or 5d metal HSE06's gap was about 2 eV wider than the measured one, and in 44 magnetic insulators of 3d metals it missed by 0.7 eV on average.", "The remaining notes are on the crystal's structure and ground state.", "Without a U, the gap in r²SCAN+rVV10 of a compound with moments on an open d shell can be several times too narrow.", "With spin–orbit coupling a gap in r²SCAN+rVV10 is usually too narrow, so it needn't be nearer the real one than the gap without.", "The magnetic orders were compared without spin–orbit coupling, which is strong on Re, and can change which is lowest.", "r²SCAN+rVV10 can choose the wrong magnetic order, or give one to a crystal that really has none."], "structure": {"cell": {"a": 10.729, "b": 8.537, "c": 6.608, "beta": 94.6}, "sites": [["Na", "2a", 0, 0, 0], ["Na", "4b", 0.1732, 0.2677, 0.4726], ["Re", "2a", 0.6595, 0, 0.9709], ["Cl", "2a", 0.0753, 0, 0.3883], ["Cl", "2a", 0.5344, 0, 0.2478], ["Cl", "2a", 0.7939, 0, 0.6953], ["Cl", "4b", 0.0332, 0.3041, 0.8037], ["Cl", "4b", 0.29, 0.3037, 0.1233]], "relaxed_in": "r²SCAN+rVV10", "starting_structure": "a calculated one from the Alexandria database"}, "values": {"refractive_index_at_long_wavelengths": 1.72, "electronic_permittivity": 2.94, "refractive_index_at_589_nm": 1.76, "refractive_index_at_589_nm_by_polarisation": {"at 26° from c": 1.75, "along b": 1.76, "at 31° from a": 1.77}, "birefringence_at_long_wavelengths": 0.012, "birefringence_at_589_nm": 0.016, "abbe_number": 20, "onset_of_direct_absorption_at_1_per_μm_eV": 3.3, "onset_above_band_gap_eV": 0.12, "onset_of_direct_absorption_at_10_per_μm_eV": 3.35, "direct_absorption_at_589_nm_per_μm": 0, "efficiency_of_an_ideal_solar_cell_0.5_μm_thick_by_direct_absorption_percent": 1.2}, "ground_state": {"method": "r²SCAN+rVV10", "program": "dft", "energy_above_hull_meV_per_atom": 79, "magnetic_order": "antiferromagnetic"}, "notes_on_the_results": {"notes": ["Every transition is moved up by 1.10 eV, which makes the least direct gap 3.21 eV, as in HSE06. The band gap in HSE06 is 3.18 eV, and without phonons nothing is absorbed between the two.", "The transition across r²SCAN+rVV10's least direct gap is forbidden or nearly so: its Kane energy 2|p|²/m is under 0.01 eV. The first transition at that point whose mean Kane energy is 1 eV or more lies 2.16 eV higher.", "The polarisations' onsets lie close together: their spread, from where one reaches 1 per μm to where all do, is 0.02 eV.", "Up to 10 eV, the mean ε₂, smoothed by 0.1 eV, has 6 peaks, of which the lowest in energy and the most prominent are 0.56 at 3.4 eV, 3.0 at 5.4 eV, 2.3 at 7.1 eV and 3.5 at 8.7 eV.", "Sunlight (AM1.5G) offers 1.1 mA/cm² above the band gap of 3.18 eV, of which a film 500 nm thick on a mirror, with no reflection at its front, absorbs 0.4. With only the radiative loss of a perfect absorber with that gap, a film's efficiency would be 1.2%."]}, "run_times": {"this_property": ["HSE06 single point with band energies (22 atoms, 16 k-points, bands at 5 k-points, spin-polarised): 1.7 min on 32 vCPUs (Intel Xeon).", "r²SCAN+rVV10 single point with independent-particle optics (22 atoms, 72 k-points, 36-point k-mesh for the optics, 209 bands, k·p interpolation between the k-points, spin-polarised): 2.3 min on 16 vCPUs (Intel Xeon).", "r²SCAN+rVV10 single point with independent-particle optics (22 atoms, 72 k-points, 1 k-point for the optics, 50 empty bands, spin-polarised): 95 s on 16 vCPUs (Intel Xeon).", "Together these used 1.9 vCPU-hours."]}}